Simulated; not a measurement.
{"formula": "SrAcAgS3", "space_group": "Cmcm", "property": "relaxed structure and formation energy", "method": {"name": "r²SCAN+rVV10", "program": "dft", "known_error": "On compounds with a large volume per atom in our tests, it missed measured formation enthalpies by 0.06 eV per atom and volumes by 1.7% on average."}, "notes": ["A learned potential took the relaxation's first steps, and DFT finished it. No distortion of lower symmetry was looked for, except any that an order of spins or orbitals brings, so the crystal may be unstable against one.", "The values with spin–orbit coupling rest on a further run, with no atom moved. All the others leave it out.", "The hull is built from a list of measured and predicted phases of these elements, in the same method. Most of those were relaxed by a learned potential and then loosely by DFT, which in a few left the potential's cell as it was.", "In our tests the cohesive energies of 22 transition metals missed by 0.4 eV per atom on average, and a compound carries its elements' errors in proportion.", "A label such as S1 counts that element's sites, in the structure's order.", "Our list of phases has no other structure of this formula, so none was compared.", "Actinium has no stable isotope, so this crystal is radioactive.", "r²SCAN+rVV10 puts Cu's and Ag's filled d levels too high, so such a compound's gap is typically 0.6 to 1.1 eV too narrow, and can close."], "structure": {"cell": {"a": 4.202, "b": 13.273, "c": 11.127}, "sites": [["Ag", "4c", 0, 0.4768, 0.25], ["Sr", "4c", 0, 0.7528, 0.25], ["Ac", "4a", 0, 0, 0], ["S", "4c", 0, 0.0906, 0.25], ["S", "8f", 0, 0.354, 0.0763]], "relaxed_in": "r²SCAN+rVV10", "before_relaxation": {"source": "a calculated one from the Alexandria database", "space_group": "Cmcm", "cell": {"a": 4.225, "b": 13.435, "c": 11.234}, "sites": [["Ag", "4c", 0, 0.479, 0.25], ["Sr", "4c", 0, 0.7545, 0.25], ["Ac", "4a", 0, 0, 0], ["S", "4c", 0, 0.0921, 0.25], ["S", "8f", 0, 0.3565, 0.0772]]}}, "values": {"formation_energy_eV_per_atom": -1.877, "energy_above_hull_meV_per_atom": 77, "cohesive_energy_eV_per_atom": 4.91, "band_gap_eV": 2.39, "gap_is_direct": false, "least_direct_gap_eV": 2.6, "density_g_per_cm3": 5.55, "volume_Å3_per_atom": 25.86, "magnetic_order": "none", "formation_energy_with_spin_orbit_eV_per_atom": -1.875, "band_gap_with_spin_orbit_eV": 2.4, "least_direct_gap_with_spin_orbit_eV": 2.61, "dimensions_of_bonding": 3, "is_polar": false, "nearest_neighbours_Å": {"Ag–S": 2.53, "Ac–S": 2.98, "Sr–S": 3.01}, "neighbours": {"Ag": "4 S (2 at 2.53 and 2 at 2.59 Å) and 4 Ac at 3.50 Å [AgS₄ tetrahedron, angles 100 to 112°]", "Sr": "8 S (2 at 3.01, 4 at 3.15 and 2 at 3.90 Å) and 3 Ag (2 at 3.64 and 1 at 3.66 Å) [1 more S at 4.48 Å]", "Ac": "6 S (4 at 2.98 and 2 at 3.03 Å) and 4 Ag at 3.50 Å [AcS₆ octahedron]", "S1": "2 Ag at 2.59 Å (109° apart), 2 Sr at 3.01 Å and 2 Ac at 3.03 Å", "S2": "1 Ag at 2.53 Å, 2 Ac at 2.98 Å and 3 Sr (2 at 3.15 and 1 at 3.90 Å)"}, "lowest_mixture_of_other_formulas": [{"formula": "AcAgS2", "space_group": "P2_1/c", "share_of_atoms": 0.667, "formation_energy_eV_per_atom": -1.686, "structure_is_from": "Alexandria"}, {"formula": "SrS", "space_group": "Fm-3m", "share_of_atoms": 0.333, "formation_energy_eV_per_atom": -2.489, "structure_is_from": "the Materials Project"}], "energy_above_that_mixture_meV_per_atom": 77}, "notes_on_the_results": {"notes": ["Through its 4 S, Ag shares edges with 3 Sr and 4 Ac, and corners with 2 Ag (Ag–S–Ag 109°) and 4 Sr. Through its 8 S, Sr shares faces with 2 Sr, edges with 3 Ag, 4 Sr and 6 Ac, and corners with 4 Ag and 4 Ac. Through its 6 S, Ac shares edges with 4 Ag, 6 Sr and 2 Ac, and corners with 4 Sr and 2 Ac (Ac–S–Ac 133°).", "The formation energy is relative to fcc Ag, fcc Sr (ferromagnetic in r²SCAN+rVV10, unlike the real metal; the moments lower that metal by about 8 meV per Sr atom), fcc Ac and orthorhombic S₈.", "No moments survive from a start with parallel spins.", "The band gap is indirect, from Γ to the zone-boundary point k = (0, 1, 0). The least direct gap lies at a point near k = (0, 0.67, 0). Here k is in the reciprocal axes of the conventional cell."]}, "run_times": {"relaxation_and_ground_state": ["The learned potential PET-MAD, first guess at the structure, which DFT may not use (12 atoms): 8 s on 4 vCPUs (AMD EPYC).", "r²SCAN+rVV10 single point, 3 runs (12 atoms): from 32 s (24 k-points) to 1.7 min (40 k-points, spin-polarised) on 4 vCPUs (Intel Xeon), summing to 3.3 min.", "r²SCAN+rVV10 relaxation (12 atoms, 40 k-points, 8 steps): 2.4 min on 16 vCPUs (Intel Xeon).", "r²SCAN+rVV10 single point with band energies (12 atoms, 40 k-points, bands at 52 k-points): 20 s on 16 vCPUs (Intel Xeon).", "r²SCAN+rVV10 single point with band energies, 2 runs (12 atoms, 40 k-points): 33 s (bands at 8 k-points) and 41 s (bands at 16 k-points) on 4 vCPUs (Intel Xeon).", "r²SCAN+rVV10+SOC single point with band energies (12 atoms, 24 k-points, bands at 11 k-points): 65 s on 16 vCPUs (Intel Xeon).", "Together these used 79 vCPU-minutes."]}}